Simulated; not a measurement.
{"formula": "CsFe2S3", "space_group": "Cmcm", "property": "core-level shift in X-ray photoemission", "of": {"line": "Cs 3d", "reference": "caesium, in space group 229"}, "method": {"name": "r²SCAN without spin–orbit coupling, with a core electron taken out of one atom in a supercell of 48 atoms, and the valence electrons relaxed (ΔSCF). Our own script subtracts the reference crystal's result", "program": "VASP 6.6.1, with our DFT code and pydefect 0.10.1 for a charged supercell's images", "known_error": "Our only tests on magnets were ten lines of Fe, Co, Ni, NiO, Co₃Sn₂S₂, CuBi₂O₄ and VN (to which r²SCAN gives moments), of which divalent Cu's lay 1.5 eV below the measured one, and the others from 0.7 below to 0.4 above, while in ionic oxides without moments most lines were about 1 eV too high."}, "notes": ["The hole leaves the supercell charged. The screening part includes a correction of +0.28 eV for its periodic images, with the electrons' permittivity of 4.3 to 8.6 that our DFT code gives in PBEsol+U.", "Counted from the valence band's top, as the known error's measurements of such crystals are too, a shift tells as much of that top as of the atom's charge. Counted from the Fermi level, as most spectra are, the line would lie higher by up to that top's real distance from the conduction band. The top is r²SCAN's, whose error differs between kinds of state, so a small shift between two crystals with unlike tops may be the functional's.", "A positive shift is a higher binding energy than the reference's. The initial-state part is from the level's depth in the ground state, and the screening part is positive where the hole is screened less well than in the reference. Satellites, vibrations and surfaces are left out.", "The level's depth is from the crystal's own cell, and the screening part from two runs of the supercell with the same settings, with the hole and without. There the hole's atom is a species of its own, and the others may have softer PAW files.", "The reference was calculated at its measured structure.", "The remaining notes are on the crystal's structure and ground state.", "Without a U, the gap in r²SCAN+rVV10 of a compound with moments on an open d shell can be several times too narrow.", "r²SCAN+rVV10 can choose the wrong magnetic order, or give one to a crystal that really has none."], "structure": {"cell": {"a": 9.443, "b": 11.457, "c": 5.501}, "sites": [["Cs", "4c", 0, 0.1656, 0.25], ["Fe", "8e", 0.3594, 0, 0], ["S", "4c", 0, 0.614, 0.25], ["S", "8g", 0.2325, 0.8918, 0.25]], "relaxed_in": "r²SCAN+rVV10", "starting_structure": "a measured one from the Crystallography Open Database"}, "values": {"binding_energy_from_the_valence_band_top_eV": 723.99, "binding_energy_shift_eV": -2.61, "initial_state_part_eV": -3.52, "screening_part_eV": 0.91, "counted_from": "the valence band's top", "reference_counted_from": "the Fermi level"}, "ground_state": {"method": "r²SCAN+rVV10", "program": "our DFT code", "energy_above_hull_meV_per_atom": 0, "magnetic_order": "antiferromagnetic"}, "notes_on_the_results": {"notes": ["The spins were started in the crystal's antiferromagnetic order. The reference, caesium, is calculated with no moments allowed, so any shift includes what the moments themselves do."]}, "run_times": {"this_property": ["Our DFT code, PBEsol+U DFPT permittivity and Born charges with their ground state (24 atoms, 36 k-points, further k-points of its own for the field's response, spin-polarised): 1.9 min on 16 vCPUs (AMD EPYC).", "pydefect, image-charge correction: 2 s on 4 vCPUs (AMD EPYC).", "Its runs, timed or not, include those on its reference."]}}